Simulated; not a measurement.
{"formula": "Y2Ti4O11", "space_group": "C2/c", "property": "dielectric response", "method": {"name": "r²SCAN perturbation theory, at 0 K", "program": "dft", "known_error": "In our tests against measurements, in r²SCAN, electronic permittivities under 5, in transition metals' compounds, were typically 10% off (4 crystals), and static ones from 20 to 40 were 16% off (20, mostly measured at room temperature)."}, "notes": ["The indices and the reflectance, at normal incidence, hold well below the gap and above the vibrations, and the polarisability is by Clausius and Mossotti's relation. A single permittivity is a mean over directions, and the single index and the reflectance follow from the mean electronic permittivity. The principal indices are listed lowest first, and the birefringence is their spread.", "Tensors have x along a and y in the plane of a and b, and a Born tensor is that of the atom at its site's listed position, with a row for each direction of the field. An element's sites are numbered in the structure's order.", "The listed frequencies are harmonic, at Γ and transverse, with each degenerate set given once. Stability away from Γ wasn't calculated.", "The remaining notes are on the crystal's structure and ground state.", "In a wide-gap oxide of Ti, V, Nb, Ta, Mo or W, the gap in r²SCAN is typically 0 to 15% below the measured edge of absorption, by our tests."], "caution": "Some of these results are doubtful; see the notes after them.", "values": {"static_permittivity": 26.2, "electronic_permittivity": 4.9, "ionic_permittivity": 21.3, "refractive_index": 2.21, "principal_refractive_indices": [2.117, 2.259, 2.262], "birefringence": 0.144, "reflectance_below_the_gap": 0.143, "electronic_polarisability_Å3_per_formula_unit": 26.7, "static_permittivity_tensor": [[22.1, 0, -2.3], [0, 28.6, 0], [-2.3, 0, 27.8]], "electronic_permittivity_tensor": [[4.57, 0, -0.21], [0, 5.11, 0], [-0.21, 0, 5.02]], "born_charges_e": [{"site": "Y", "mean": 4.19, "tensor": [[4.34, -0.56, 0.15], [-0.11, 4.0, -0.5], [0.38, 0.07, 4.24]]}, {"site": "Ti1", "mean": 5.26, "tensor": [[4.56, 0.22, -0.63], [0.19, 5.76, 0.4], [-1.17, 0.76, 5.45]]}, {"site": "Ti2", "mean": 4.67, "tensor": [[3.86, 0.3, -0.37], [0.22, 5.2, 0.78], [-0.04, 0.01, 4.95]]}, {"site": "O1", "mean": -2.65, "tensor": [[-1.6, 0, -0.13], [0, -2.94, 0], [-0.2, 0, -3.4]]}, {"site": "O2", "mean": -2.71, "tensor": [[-2.06, 0.46, -0.23], [0.75, -3.22, 1.46], [-0.34, 1.62, -2.85]]}, {"site": "O3", "mean": -2.55, "tensor": [[-2.45, 0.99, 0.78], [1.09, -2.11, 0.25], [0.92, 0.04, -3.08]]}, {"site": "O4", "mean": -2.62, "tensor": [[-1.93, 0.81, -0.11], [0.88, -3.08, -0.37], [-0.03, -0.1, -2.84]]}, {"site": "O5", "mean": -2.61, "tensor": [[-2.54, 0.04, -0.03], [0.05, -3.22, -0.64], [-0.05, -0.85, -2.06]]}, {"site": "O6", "mean": -2.31, "tensor": [[-2.97, -0.88, 0.51], [-0.86, -1.85, -0.47], [0.43, -0.39, -2.11]]}], "infrared_active_frequencies_cm-1": [93, 99, 131, 137, 144, 169, 171, 171, 196, 199, 204, 217, 222, 242, 246, 249, 270, 303, 309, 310, 329, 333, 341, 342, 356, 366, 383, 394, 414, 431, 451, 458, 468, 472, 506, 516, 517, 528, 577, 588, 622, 623, 670, 725, 733, 746, 784, 827], "permittivity_that_each_adds": [0.13, 0.13, 0.0, 3.0, 0.34, 1.16, 1.78, 0.09, 0.23, 0.13, 0.15, 0.12, 0.2, 0.44, 2.7, 2.78, 0.65, 0.08, 0.32, 0.42, 0.2, 0.3, 0.14, 0.33, 1.14, 0.44, 0.48, 0.36, 0.04, 0.1, 0.39, 0.77, 0.19, 0.05, 0.42, 0.03, 0.08, 0.13, 0.25, 0.05, 0.08, 0.05, 0.23, 0.01, 0.02, 0.03, 0.08, 0.01], "other_optical_frequencies_cm-1": [80, 98, 113, 121, 141, 145, 155, 160, 175, 182, 188, 190, 193, 211, 225, 241, 249, 250, 287, 288, 312, 315, 328, 344, 349, 369, 369, 390, 390, 420, 426, 451, 455, 457, 474, 475, 489, 491, 512, 529, 589, 590, 607, 626, 648, 689, 704, 741, 757, 789, 823], "highest_polar_longitudinal_frequency_cm-1": 851}, "structure": {"cell": {"a": 13.288, "b": 5.041, "c": 12.508, "beta": 109}, "sites": [["Y", "8f", 0.197, 0.0093, 0.095], ["Ti", "8f", 0.0308, 0.4486, 0.9027], ["Ti", "8f", 0.1134, 0.0583, 0.3104], ["O", "4e", 0, 0.3473, 0.25], ["O", "8f", 0.0467, 0.1384, 0.6664], ["O", "8f", 0.0698, 0.3452, 0.0568], ["O", "8f", 0.1398, 0.2682, 0.4442], ["O", "8f", 0.1621, 0.2381, 0.9018], ["O", "8f", 0.2223, 0.1817, 0.2762]], "relaxed_in": "r²SCAN", "starting_structure": "a guess, made by putting other elements into another crystal's structure, and relaxing or resizing it with learned potentials"}, "ground_state": {"method": "r²SCAN", "program": "dft", "energy_above_hull_meV_per_atom": 3, "magnetic_order": "none"}, "notes_on_the_results": {"notes": ["The k-mesh may be coarse for the vibrations. It wasn't refined further, since a small error in their forces would change the static permittivity by under 4%.", "Of the 21.3 that the ions add to the mean permittivity, 3.00 comes from the vibration at 137 cm⁻¹ (kinetic energy 51% Y and 44% O), 2.78 from that at 249 cm⁻¹ (41% Ti, 36% O and 23% Y) and 2.70 from that at 246 cm⁻¹ (60% O and 34% Ti). The lowest vibration that adds 0.1 or more is at 93 cm⁻¹ (46% Y, 28% O and 25% Ti), and adds 0.13. The polar vibrations' mean frequency, weighted by what each adds and taken over inverse squares, is 210 cm⁻¹.", "The lowest optical vibration's kinetic energy is 45% Y, 28% O and 27% Ti, and the highest one's 78% O and 22% Ti.", "The structure's symmetry forbids piezoelectricity."]}, "run_times": {"this_property": ["r²SCAN DFPT Γ-point phonons, permittivity and Born charges with their ground state (34 atoms, 30 k-points, further k-points of its own for the field's response): 2.4 min on 16 vCPUs (AMD EPYC)."]}}